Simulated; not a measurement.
{"formula": "YbFe2O4", "space_group": "R-3m", "property": "a calculation that gave no result", "of": "relaxed structure and ground state", "method": {"name": "MS2", "program": "VASP 6.6.1", "in_general": "The crystal is relaxed with density functional theory in VASP, a plane-wave PAW code, using MS2, a meta-GGA functional, with spin. DFT starts from a learned potential's guess (PET-MAD or PET-OMat) where that lies near the starting structure, and from the starting structure too where the guess goes far. A few collinear magnetic orders are tried wherever a moment survives, and the relaxation keeps the starting symmetry unless such an order lowers it. All this is at 0 K, for perfectly ordered crystals, without zero-point energy, spin–orbit coupling, a Hubbard U or long-range dispersion forces. VASP gives the energies, forces and stresses, and our own optimiser moves the atoms and the cell, with the stress corrected for the finite cutoff. In our tests, runs on one structure settled in states up to 0.17 eV per atom apart, and volumes were up to 8% too small."}, "notes": ["Its times may leave out other runs that it had begun."], "structure": {"relaxed_in": null, "starting_structure": "a measured one from the Crystallography Open Database", "before_relaxation": {"space_group": "R-3m", "cell": {"a": 3.455, "c": 25.054}, "sites": [["Yb", "3a", 0, 0, 0], ["Fe", "6c", 0, 0, 0.215], ["O", "6c", 0, 0, 0.1292], ["O", "6c", 0, 0, 0.2925]]}}, "notes_on_the_results": {"notes": ["It was stopped before it finished."]}, "run_times": {"this_calculation": ["VASP, MS2 single point, 13 runs (light settings): from 16 min (7 atoms, 100 k-points, spin-polarised) to 3.1 h (14 atoms, 100 k-points, spin-polarised) on 4 vCPUs, summing to 18 h.", "VASP, MS2 single point, 7 runs (spin-polarised): from 77 min (14 atoms, 100 k-points, light settings) to 5.6 h (7 atoms, 576 k-points) on 16 vCPUs, summing to 21 h.", "The learned potential PET-OMat, finite-difference Hessian to precondition DFT's relaxation, 6 runs: from 8 s to 14 s (both of those: 7 atoms) on 4 vCPUs, summing to 77 s.", "VASP, MS2 relaxation (7 atoms, 338 k-points, spin-polarised, 5 steps): 3.1 h on 16 vCPUs (AMD EPYC).", "VASP, MS2 relaxation, unfinished, 2 runs (14 atoms, 135 k-points, spin-polarised): 10 h each on 32 vCPUs.", "VASP, MS2 relaxation, unfinished, 2 runs (spin-polarised): 6.0 h (14 atoms, 120 k-points) and 6.0 h (7 atoms, 243 k-points) on 16 vCPUs (AMD EPYC).", "VASP, MS2 relaxation, with its SCF unconverged, 2 runs (14 atoms, 135 k-points, spin-polarised): 1.8 to 3.1 h each on 32 vCPUs (AMD EPYC).", "VASP, check of an input that wasn't run, unfinished: 2 s on 32 vCPUs (AMD EPYC).", "VASP, MS2 single point, unfinished, 4 runs (14 atoms, 392 k-points, spin-polarised): 6.0 h each on 16 vCPUs (AMD EPYC), summing to 24 h.", "Together these used 1827 vCPU-hours."]}}